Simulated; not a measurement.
{"molecule": "IrOF4", "what": "The cross section and rate for the ionisation of tetrafluorooxoiridium by electrons, with its polarisability, in the gas", "formula": "F4IrO", "about": "Each species is calculated as one molecule in vacuum, in its lowest form found. Molecules are chosen to fill series, and some have never been made.", "series": ["The ions of MOF4, in the gas", "The ions of Ir(O)X4, in the gas", "The ions of IrOFₙ, in the gas"], "method": {"structure": "The lowest form found of the neutral, a doublet, from starts that the learned potential OrbMol-v2 proposed. It was relaxed in ωB97X-D3(BJ), in PySCF.", "cross_section": "The binary-encounter-Bethe (BEB) model of Kim and Rudd (Phys. Rev. A 50, 3954), a formula with no fitted constant, on the binding and kinetic energies of Hartree–Fock orbitals from PySCF 2.15.1. Those are in def2-TZVP. The level with the largest share (86%) of the orbital that ωB97X-D3(BJ)'s ion lacks is moved to ωB97M-V's vertical ionisation energy, as is any that lies above that, and the others keep Hartree–Fock's energies, which are often too deep. The rates depend strongly on those levels, so they're rougher than the peak. It's the total over all the ions that a collision gives, but leaves out excitation followed by autoionisation. Orbitals of like energies are listed together. Atoms beyond Ne have that basis uncontracted, and SBKJC core potentials, after Huo and Kim (Chem. Phys. Lett. 319, 576). Ionisation from those cores is left out.", "on_G₀W₀'s_levels": "The same sum, on ωB97X-D3(BJ)'s orbitals in that basis, with their binding energies from PySCF's G₀W₀ (density-fitted, by analytic continuation), and with no level moved. Each estimates a band of the photoelectron spectrum, without spin–orbit coupling, though beyond about 20 eV a real band often breaks up into satellites. Levels that DFT puts deeper than 40 eV only keep DFT's energies, and are marked so. A level's make-up is Löwdin's, in the free atoms' orbitals. Each spin has levels of its own, which only roughly stand for the ion's multiplets.", "dipole_and_polarisability": "ωB97M-V without its VV10 term, in PySCF, with all electrons in x2c-TZVPPall and diffuse functions. The polarisability is the electronic part alone, from the dipole in small static fields."}, "checks_against_measurements": ["On 1 measured peak cross section of a transition metal's compound, BEB on Hartree–Fock's levels is off by 0.30 Å² (2.0%), but that is too few to judge. BEB on G₀W₀'s levels is off by 9.7%.", "The rates, and the cross sections away from the peak, aren't checked.", "On 23 measured first photoelectron bands of transition metals' compounds (mostly closed shells), G₀W₀ is off by a mean of 0.25 eV (2.6%) and at most 0.7 eV, which passes the limit of 5% that was set beforehand. Their deeper levels aren't checked.", "On 16 measured polarisabilities (of hydrides, halides, three metallocenes and OsO4), ωB97M-V is off by a mean of 0.31 Å³ (3.6%), which passes the limit of 6% that was set beforehand, as do its trends. It had no case like this one, so this counts as unchecked."], "doubts": ["Some of these results are doubtful; see the notes after them."], "vertical_ionisation_energy_eV": {"ωB97M-V": 12.14, "PBE0-D3(BJ)": 11.89, "r²SCAN-D4": 11.33, "B2GP-PLYP-D3(BJ)": 11.28, "CCSD(T)": 11.66}, "Hartree–Fock_orbitals_[binding_eV,kinetic_eV,electrons]": [[14.8, 88.2, 1, "moved to the ionisation energy"], [15.1, 85.5, 3], [16.5, 83.8, 2], [17.3, 83.3, 4], [17.7, 88.9, 2], [17.9, 71.7, 1], [18.3, 83.6, 1], [19.1, 80.2, 6], [19.7, 74.5, 2], [20.4, 80.3, 1], [21.2, 72.7, 3], [22.1, 69.5, 4], [22.6, 67.7, 2], [24.5, 64.4, 1], [37.6, 80.8, 1], [42.0, 88.4, 1], [42.0, 104.9, 4], [44.5, 106.0, 4], [74.5, 60.8, 5], [75.5, 60.3, 1], [122.5, 46.2, 2], [566.3, 794.7, 2], [716.3, 1013.5, 8]], "BEB_cross_section_Å²": {"15 eV": 0.0625, "20 eV": 0.672, "30 eV": 3.2, "50 eV": 6.28, "70 eV": 7.69, "100 eV": 8.47, "200 eV": 8.02, "500 eV": 5.43, "1000 eV": 3.49}, "its_peak": {"eV": 122, "Å²": 8.57}, "BEB_rate_coefficient_for_Maxwellian_electrons_m³_per_s": {"kT = 2 eV": {"value": 1.6e-17, "with_the_methods'_highest_and_lowest_ionisation_energies": [1.6e-17, 2.1e-17]}, "kT = 3 eV": {"value": 2.7e-16, "with_the_methods'_highest_and_lowest_ionisation_energies": [2.7e-16, 3e-16]}, "kT = 5 eV": {"value": 3.3e-15, "with_the_methods'_highest_and_lowest_ionisation_energies": [3.3e-15, 3.5e-15]}, "kT = 10 eV": {"value": 3e-14, "with_the_methods'_highest_and_lowest_ionisation_energies": [3e-14, 3.1e-14]}}, "on_G₀W₀'s_levels": {"G₀W₀_levels_[binding_eV,kinetic_eV,electrons,make-up]": [[11.9, 87.4, 1, "40% Ir 5d, 35% F 2p"], [12.2, 88.1, 1, "55% F 2p, 44% Ir 5d"], [12.4, 88.5, 1, "57% F 2p, 42% Ir 5d"], [13.9, 83.5, 1, "71% F 2p, 27% O 2p"], [14.8, 86.9, 4, "93% F 2p"], [15.0, 87.7, 5, "93% F 2p"], [15.8, 76.8, 2, "52% F 2p, 44% O 2p"], [16.6, 81.8, 5, "81% F 2p"], [16.8, 81.1, 1, "81% F 2p"], [17.6, 75.6, 2, "74% F 2p"], [18.1, 60.7, 1, "46% Ir 5d, 32% F 2p"], [18.7, 64.8, 2, "52% F 2p, 48% Ir 5d"], [18.8, 74.2, 2, "39% F 2p, 30% Ir 5d"], [19.2, 59.5, 1, "55% Ir 5d, 30% O 2p"], [19.5, 73.7, 2, "48% F 2p, 32% Ir 5d"], [19.6, 68.3, 2, "42% Ir 5d, 38% F 2p"], [32.2, 83.2, 1, "80% O 2s"], [33.1, 84.8, 1, "81% O 2s"], [36.1, 106.2, 4, "93% F 2s"], [38.0, 106.7, 4, "91% F 2s"], [66.4, 61.1, 4, "98% Ir 5p", "DFT's"], [67.5, 60.6, 2, "97% Ir 5p", "DFT's"], [110.1, 47.0, 2, "98% Ir 5s", "DFT's"], [527.9, 793.9, 2, "100% O 1s", "DFT's"], [674.8, 1012.9, 8, "100% F 1s", "DFT's"]], "BEB_cross_section_Å²": {"12 eV": 0.00164, "15 eV": 0.213, "20 eV": 1.68, "30 eV": 5.0, "50 eV": 8.57, "70 eV": 10.1, "100 eV": 10.8, "200 eV": 9.87, "500 eV": 6.53, "1000 eV": 4.16}, "its_peak": {"eV": 112, "Å²": 10.8}, "BEB_rate_coefficient_for_Maxwellian_electrons_m³_per_s": {"kT = 2 eV": 4.4e-17, "kT = 3 eV": 6.2e-16, "kT = 5 eV": 6.3e-15, "kT = 10 eV": 4.7e-14}, "agreement": "Its first level, at 11.92 eV, is 2% below ωB97M-V's vertical ionisation energy without its spin–orbit shift. Its peak is 26% above that on Hartree–Fock's levels, and its rate at kT = 3 eV is 133% above theirs."}, "in_ωB97M-V": {"dipole_moment_D": 0.87, "mean_polarisability_Å³": 6.95}, "atoms_in_ωB97X-D3(BJ)_Å": "Ir 0.000 0.000 0.000; O -0.898 -0.426 -1.323; F -0.631 -1.384 1.138; F 1.643 -0.785 0.100; F 0.862 1.494 -0.797; F -0.805 1.181 1.133", "notes_on_the_results": {"doubts": ["ωB97M-V is 0.48 eV from CCSD(T) for the vertical ionisation energy, so the main value is unsure.", "CCSD(T) is unsure, since its triples move it by 0.83 eV for the vertical ionisation energy."]}, "run_times": ["ωB97X-D3(BJ) relaxations of a neutral species, with its vibrations, and its single points in four functionals and with spin–orbit coupling, and its ions at that structure, its Hartree–Fock orbitals and its dipole in small fields, in PySCF (6 atoms): 989 s on 8 vCPUs (AMD EPYC).", "ωB97X-D3(BJ) single points of a neutral and its cation, with the neutral's Hartree–Fock orbitals and G0W0 levels, in PySCF (6 atoms): 47 s on 4 vCPUs (AMD EPYC)."]}